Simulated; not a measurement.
{"material": "amorphous Nb₀.₈Zr₀.₂O₂.₄ on monolayer WSe₂", "family": "amorphous insulators on monolayer channels", "design": {"channel": "WSe2", "host": "Nb", "guest": "Zr", "share": 0.2, "nitrogen": 0}, "what": "one periodic stack of amorphous Nb₀.₈Zr₀.₂O₂.₄ and monolayer WSe₂, with two interfaces", "formula": "Nb28W12Zr7H8O88Se24", "method": "A stack is periodic, with one perfect trigonal prismatic sheet of 12 formula units between the two faces of a film of the insulator. The film was melted and quenched alone by the learned potential PET-MAD, with every mass set to 25 u, and four hydrogens on each face, which extra anions balance (two H₂O in an oxide). Restraints kept it within 21 Å, the anions apart, and each hydrogen on an anion near its face. That potential, with D3's dispersion, laid the sheet on the film and set the stack's height. Then r²SCAN+rVV10 relaxed its atoms for up to about eight steps at Γ, and r²SCAN at one other k-point lined up the sheet and the film's middle by the potentials at their atoms. The insulator's edges are medians over 6 cells of the glass alone, which PET-MAD quenched and r²SCAN relaxed. They are from PBE0 with 1/ε∞ of exact exchange, in one snapshot of PET-MAD's zero-point and 300 K vibrations. The sheet is cut from the 2H crystal, as r²SCAN+rVV10 relaxes that. Its edges are the free sheet's in HSE06, each moved as spin–orbit coupling moves r²SCAN's. The code is our DFT code, but for the crystal, the spin–orbit shifts and the glass's ε∞, which are VASP's.", "check_against_measurements": {"summary": "This method failed its check, against 20 barriers for holes by photoemission on MoS₂ and WS₂ of one or more layers. A change of insulator was 1.31 eV off (root mean square), where 0.5 was allowed and predicting no change gives 1.28. The values were 1.0 eV off, and the worst, one each of TiO₂ and ZnO, 2.5 eV. Three changes of channel on silica were 0.95 eV off, against 0.57. Six conduction edges by internal photoemission were from 0.4 eV too low to 1.4 eV too high. These figures are from before hydrogen was tethered to the anions in the melt. The channel's gap, which the barrier for electrons subtracts, is unchecked, as are the density, the permittivity and the bonds.", "properties": {}}, "caveats": ["The barriers rest on the dipoles of the film's faces, which the potential and the assumed amount of hydrogen set, and the standard errors leave that out. The potential feels no long-range field, and nothing keeps a film unpolarised. So a stack's barriers are for the film's middle, between faces whose own can differ by 2 eV. An insulator that is grown on a sheet may meet it quite differently, and its screening of the sheet's gap isn't included.", "A stack has a gap if r²SCAN gives it over 0.3 eV at its one k-point. The others are averaged in, and the mean is unsound if they are the majority.", "By our own rule, a cell is partly crystallised if its cations' strongest Bragg peak is over half a perfect crystal's. Glassy ones have 0.15 to 0.4 of it, and some lie between.", "The hybrid's gaps of these glasses can miss those of real films by about 2 eV either way. Silica's is 9.9 eV against a measured 8.9 (Afanas'ev and Stesmans, 2000).", "The quick quench leaves defects in some films, such as molecules of water, or silicon with under four anions."], "this_stack": {"electron_barrier_ev": -0.162, "hole_barrier_ev": 3.518, "r2scan_gap_at_one_k_point_ev": 1.275}, "mean_of_all_stacks": {"electron_barrier_ev": -0.336, "hole_barrier_ev": 3.692, "percent_with_a_gap": 93.75}, "partly_crystallised": false, "strongest_bragg_peak_of_the_cations": 0.204, "closest_pair_across_without_hydrogen": {"atoms": "Se–O", "angstrom": 2.94}, "hydrogens_on_no_anion": 0, "oxygens_with_two_or_more_hydrogens": 1, "quench_ps": 14.1, "structure_from_learned_potential": {"lattice_angstrom": [[11.424, 0.0, 0.0], [-5.712, 9.894, 0.0], [0.0, 0.0, 26.139]], "sites_fractional": [["W", 0.1543, 0.6501, 0.0644], ["Se", 0.821, 0.3172, 0.0006], ["Se", 0.8214, 0.3167, 0.128], ["W", 0.3212, 0.9828, 0.0648], ["Se", 0.9875, 0.6507, 0.0012], ["Se", 0.9881, 0.6493, 0.1288], ["W", 0.1543, 0.1506, 0.0646], ["Se", 0.8232, 0.818, 0.001], ["Se", 0.8196, 0.8168, 0.1282], ["W", 0.3203, 0.483, 0.0633], ["Se", 0.9885, 0.1504, 0.0006], ["Se", 0.9875, 0.1506, 0.128], ["W", 0.4877, 0.818, 0.0634], ["Se", 0.1537, 0.4837, 0.0001], ["Se", 0.1552, 0.4837, 0.1277], ["W", 0.4878, 0.3172, 0.0645], ["Se", 0.1524, 0.981, 0.0026], ["Se", 0.1547, 0.984, 0.1285], ["W", 0.6557, 0.6506, 0.0636], ["Se", 0.321, 0.3156, 0.0008], ["Se", 0.3212, 0.3182, 0.1276], ["W", 0.821, 0.984, 0.0642], ["Se", 0.4883, 0.6504, 0.9997], ["Se", 0.4881, 0.6504, 0.1252], ["W", 0.6544, 0.1502, 0.0644], ["Se", 0.32, 0.8171, 0.0003], ["Se", 0.3217, 0.8162, 0.1281], ["W", 0.8215, 0.4839, 0.0648], ["Se", 0.4871, 0.1498, 0.001], ["Se", 0.488, 0.1506, 0.128], ["W", 0.9867, 0.8153, 0.0656], ["Se", 0.6547, 0.4828, 0.0011], ["Se", 0.6543, 0.4845, 0.128], ["W", 0.9879, 0.3171, 0.0641], ["Se", 0.6548, 0.9847, 0.0004], ["Se", 0.6539, 0.9831, 0.1277], ["O", 0.1906, 0.3787, 0.6076], ["Nb", 0.6671, 0.9993, 0.7621], ["Nb", 0.5923, 0.5944, 0.3869], ["O", 0.1484, 0.0526, 0.5159], ["O", 0.2672, 0.1213, 0.9084], ["O", 0.0276, 0.1556, 0.6632], ["O", 0.4467, 0.064, 0.6028], ["O", 0.2682, 0.2109, 0.3847], ["O", 0.8148, 0.4323, 0.7477], ["O", 0.6919, 0.0654, 0.6949], ["Nb", 0.9752, 0.0603, 0.5075], ["O", 0.7135, 0.4928, 0.8824], ["Nb", 0.7462, 0.9009, 0.3376], ["O", 0.3295, 0.1272, 0.2909], ["O", 0.3174, 0.0205, 0.8102], ["Nb", 0.1105, 0.6949, 0.8371], ["Nb", 0.5535, 0.1711, 0.4389], ["O", 0.2437, 0.6435, 0.3036], ["O", 0.4806, 0.5937, 0.8356], ["Nb", 0.1845, 0.0367, 0.8539], ["Nb", 0.6443, 0.5784, 0.836], ["Nb", 0.8684, 0.6053, 0.7303], ["O", 0.9226, 0.4676, 0.4813], ["O", 0.4588, 0.6409, 0.2363], ["Zr", 0.4416, 0.7473, 0.293], ["O", 0.2831, 0.7238, 0.6103], ["O", 0.1398, 0.9311, 0.6155], ["Nb", 0.384, 0.0123, 0.325], ["O", 0.5026, 0.3932, 0.8182], ["Zr", 0.2987, 0.5439, 0.4735], ["Nb", 0.5844, 0.6199, 0.6605], ["Nb", 0.7439, 0.2576, 0.7087], ["O", 0.0039, 0.9376, 0.3937], ["O", 0.0008, 0.4405, 0.5885], ["O", 0.9693, 0.2237, 0.3829], ["O", 0.0733, 0.7438, 0.4321], ["O", 0.7407, 0.2571, 0.4194], ["O", 0.9601, 0.6826, 0.5632], ["O", 0.5328, 0.6565, 0.7237], ["Nb", 0.9205, 0.7968, 0.6065], ["O", 0.3168, 0.7132, 0.5078], ["O", 0.1091, 0.4078, 0.4608], ["O", 0.8544, 0.1531, 0.4789], ["Nb", 0.4365, 0.7429, 0.5699], ["O", 0.999, 0.6464, 0.674], ["Nb", 0.9791, 0.2677, 0.6193], ["O", 0.7272, 0.7453, 0.8751], ["Nb", 0.1163, 0.0543, 0.6672], ["Nb", 0.2892, 0.0398, 0.5689], ["O", 0.6482, 0.9004, 0.2826], ["O", 0.3997, 0.3935, 0.2539], ["O", 0.2654, 0.663, 0.4161], ["O", 0.7764, 0.6517, 0.7866], ["O", 0.2891, 0.4676, 0.7737], ["O", 0.7981, 0.9149, 0.4864], ["O", 0.2694, 0.9037, 0.5269], ["O", 0.7982, 0.1746, 0.5954], ["Nb", 0.328, 0.3816, 0.8227], ["Nb", 0.3394, 0.2893, 0.3135], ["O", 0.9547, 0.8771, 0.6754], ["O", 0.5306, 0.1752, 0.7319], ["Nb", 0.9079, 0.5012, 0.548], ["Nb", 0.9356, 0.7518, 0.3948], ["O", 0.2478, 0.181, 0.6161], ["Zr", 0.2952, 0.8442, 0.4552], ["O", 0.4055, 0.5748, 0.5486], ["O", 0.9793, 0.5408, 0.8722], ["O", 0.1365, 0.8425, 0.8737], ["O", 0.2686, 0.8724, 0.3666], ["Nb", 0.8076, 0.9195, 0.8435], ["Nb", 0.3214, 0.3555, 0.5786], ["Zr", 0.4151, 0.6855, 0.7794], ["O", 0.5039, 0.4358, 0.3492], ["O", 0.58, 0.8899, 0.5351], ["O", 0.5111, 0.3026, 0.4468], ["O", 0.6167, 0.1385, 0.5048], ["O", 0.8343, 0.9903, 0.7769], ["O", 0.4718, 0.5694, 0.4381], ["O", 0.5308, 0.7079, 0.3514], ["O", 0.9295, 0.9281, 0.5671], ["O", 0.7886, 0.0442, 0.885], ["O", 0.4654, 0.4571, 0.6286], ["O", 0.7545, 0.6205, 0.4219], ["Zr", 0.292, 0.1954, 0.4657], ["O", 0.7269, 0.393, 0.5591], ["O", 0.2904, 0.3573, 0.5055], ["O", 0.276, 0.8875, 0.6911], ["O", 0.7345, 0.6981, 0.6106], ["O", 0.9874, 0.9675, 0.8569], ["O", 0.9249, 0.0246, 0.3196], ["O", 0.2112, 0.1935, 0.8143], ["O", 0.4622, 0.9088, 0.7575], ["Nb", 0.061, 0.1341, 0.3708], ["O", 0.7132, 0.9596, 0.3998], ["O", 0.5292, 0.1299, 0.362], ["O", 0.8112, 0.6348, 0.2416], ["O", 0.2642, 0.6494, 0.7188], ["O", 0.4286, 0.9222, 0.2788], ["O", 0.9187, 0.3118, 0.6831], ["Zr", 0.135, 0.6492, 0.3604], ["O", 0.6046, 0.8422, 0.81], ["O", 0.0849, 0.1509, 0.4474], ["O", 0.2349, 0.0803, 0.719], ["Nb", 0.3759, 0.0243, 0.7439], ["O", 0.1637, 0.2547, 0.3112], ["O", 0.9851, 0.6985, 0.3364], ["O", 0.0378, 0.7063, 0.7748], ["O", 0.3461, 0.0509, 0.4455], ["Nb", 0.6836, 0.9921, 0.473], ["O", 0.5325, 0.7404, 0.6291], ["O", 0.2594, 0.4, 0.8873], ["O", 0.3935, 0.2233, 0.5405], ["O", 0.7241, 0.1671, 0.7861], ["O", 0.0112, 0.1856, 0.5569], ["O", 0.722, 0.5821, 0.692], ["O", 0.6775, 0.2928, 0.6524], ["O", 0.2676, 0.6891, 0.8278], ["O", 0.9853, 0.464, 0.3769], ["O", 0.7638, 0.7449, 0.3458], ["Nb", 0.9349, 0.3404, 0.4293], ["Nb", 0.1952, 0.7118, 0.6721], ["Zr", 0.6371, 0.1952, 0.5808], ["O", 0.5043, 0.9492, 0.4424], ["H", 0.7233, 0.5798, 0.2564], ["H", 0.8712, 0.6651, 0.2708], ["H", 0.4201, 0.485, 0.2426], ["H", 0.543, 0.6851, 0.2177], ["H", 0.6576, 0.3957, 0.8837], ["H", 0.8869, 0.5211, 0.8794], ["H", 0.7914, 0.1243, 0.8716], ["H", 0.2881, 0.4895, 0.8999]]}, "structure_after_r2scan": {"lattice_angstrom": [[11.424, 0.0, 0.0], [-5.712, 9.894, 0.0], [0.0, 0.0, 26.139]], "sites_fractional": [["W", 0.0861, 0.6149, 0.0658], ["Se", 0.7521, 0.2814, 0.0022], ["Se", 0.753, 0.2818, 0.13], ["W", 0.2526, 0.948, 0.0663], ["Se", 0.9192, 0.6157, 0.0023], ["Se", 0.92, 0.6143, 0.1302], ["W", 0.0864, 0.1148, 0.0664], ["Se", 0.7538, 0.7825, 0.0024], ["Se", 0.752, 0.7825, 0.1299], ["W", 0.2515, 0.4465, 0.0652], ["Se", 0.9205, 0.1154, 0.0025], ["Se", 0.9192, 0.1153, 0.13], ["W", 0.419, 0.7817, 0.0653], ["Se", 0.0854, 0.448, 0.0016], ["Se", 0.0865, 0.4482, 0.1296], ["W", 0.4182, 0.2808, 0.0666], ["Se", 0.0847, 0.9467, 0.003], ["Se", 0.0863, 0.9481, 0.1306], ["W", 0.5858, 0.6157, 0.0657], ["Se", 0.2523, 0.2797, 0.002], ["Se", 0.2521, 0.2819, 0.1304], ["W", 0.7525, 0.9487, 0.066], ["Se", 0.4188, 0.6144, 0.0012], ["Se", 0.4165, 0.6132, 0.1282], ["W", 0.586, 0.1147, 0.0664], ["Se", 0.2522, 0.7821, 0.0017], ["Se", 0.2531, 0.781, 0.1298], ["W", 0.753, 0.4485, 0.0662], ["Se", 0.4196, 0.1148, 0.0027], ["Se", 0.4192, 0.1145, 0.1305], ["W", 0.919, 0.7811, 0.0668], ["Se", 0.5843, 0.4474, 0.0029], ["Se", 0.586, 0.4491, 0.1299], ["W", 0.9195, 0.282, 0.066], ["Se", 0.5864, 0.949, 0.0019], ["Se", 0.5852, 0.9471, 0.1299], ["O", 0.2147, 0.3911, 0.6015], ["Nb", 0.6666, 0.9659, 0.7566], ["Nb", 0.6307, 0.6259, 0.3839], ["O", 0.1797, 0.0824, 0.514], ["O", 0.2441, 0.1, 0.908], ["O", 0.0659, 0.1836, 0.6646], ["O", 0.4652, 0.0681, 0.5961], ["O", 0.2999, 0.2454, 0.3834], ["O", 0.8114, 0.4104, 0.7448], ["O", 0.6924, 0.042, 0.6895], ["Nb", 0.0014, 0.0823, 0.5053], ["O", 0.7137, 0.4723, 0.8908], ["Nb", 0.7714, 0.9345, 0.3387], ["O", 0.3625, 0.1578, 0.2898], ["O", 0.3079, 0.9981, 0.808], ["Nb", 0.1097, 0.6776, 0.8384], ["Nb", 0.5873, 0.2002, 0.4351], ["O", 0.2859, 0.6699, 0.3028], ["O", 0.4819, 0.5731, 0.8332], ["Nb", 0.1717, 0.0166, 0.8525], ["Nb", 0.6394, 0.5458, 0.8424], ["Nb", 0.8699, 0.5863, 0.732], ["O", 0.9517, 0.4734, 0.491], ["O", 0.5192, 0.6735, 0.2339], ["Zr", 0.4821, 0.7773, 0.2856], ["O", 0.3064, 0.7372, 0.6095], ["O", 0.165, 0.9504, 0.6132], ["Nb", 0.415, 0.0371, 0.3201], ["O", 0.4946, 0.3647, 0.8246], ["Zr", 0.3389, 0.577, 0.4719], ["Nb", 0.6092, 0.6446, 0.6609], ["Nb", 0.7434, 0.2296, 0.7086], ["O", 0.0462, 0.97, 0.3915], ["O", 0.0392, 0.4701, 0.6017], ["O", 0.0014, 0.2543, 0.3824], ["O", 0.1067, 0.7722, 0.4299], ["O", 0.7748, 0.2885, 0.4179], ["O", 0.9879, 0.6945, 0.5672], ["O", 0.5556, 0.6937, 0.7218], ["Nb", 0.9451, 0.815, 0.6048], ["O", 0.3592, 0.749, 0.505], ["O", 0.1476, 0.4401, 0.4596], ["O", 0.8891, 0.1819, 0.4794], ["Nb", 0.4646, 0.772, 0.5699], ["O", 0.9997, 0.634, 0.6759], ["Nb", 0.0063, 0.2853, 0.6211], ["O", 0.7178, 0.7217, 0.8768], ["Nb", 0.1471, 0.0747, 0.6653], ["Nb", 0.3096, 0.0566, 0.5648], ["O", 0.678, 0.9456, 0.2841], ["O", 0.4199, 0.4239, 0.2526], ["O", 0.2986, 0.692, 0.4144], ["O", 0.7673, 0.6092, 0.7926], ["O", 0.3045, 0.4536, 0.7668], ["O", 0.8216, 0.9403, 0.4849], ["O", 0.2762, 0.9149, 0.5231], ["O", 0.8297, 0.202, 0.5919], ["Nb", 0.3249, 0.3627, 0.8202], ["Nb", 0.3689, 0.3191, 0.3109], ["O", 0.9793, 0.9032, 0.6713], ["O", 0.5363, 0.1533, 0.7335], ["Nb", 0.9346, 0.5124, 0.5566], ["Nb", 0.9706, 0.7805, 0.3913], ["O", 0.2774, 0.2005, 0.6141], ["Zr", 0.3241, 0.8714, 0.453], ["O", 0.4344, 0.6042, 0.5479], ["O", 0.9822, 0.5222, 0.873], ["O", 0.1347, 0.8251, 0.8736], ["O", 0.3036, 0.9001, 0.3642], ["Nb", 0.7915, 0.8905, 0.845], ["Nb", 0.3541, 0.3764, 0.5766], ["Zr", 0.4144, 0.6678, 0.7801], ["O", 0.533, 0.4668, 0.347], ["O", 0.6098, 0.9288, 0.537], ["O", 0.5422, 0.3299, 0.4441], ["O", 0.652, 0.1713, 0.5019], ["O", 0.8218, 0.9474, 0.7742], ["O", 0.5142, 0.6095, 0.4358], ["O", 0.5706, 0.7426, 0.3466], ["O", 0.9538, 0.9336, 0.559], ["O", 0.7822, 0.016, 0.8884], ["O", 0.4886, 0.4832, 0.6284], ["O", 0.7895, 0.6391, 0.4168], ["Zr", 0.3245, 0.2244, 0.4628], ["O", 0.7525, 0.4116, 0.5672], ["O", 0.33, 0.3881, 0.5032], ["O", 0.2628, 0.8641, 0.6939], ["O", 0.76, 0.7126, 0.6118], ["O", 0.9765, 0.9433, 0.8532], ["O", 0.9514, 0.0524, 0.3203], ["O", 0.208, 0.1753, 0.8111], ["O", 0.4619, 0.8875, 0.7543], ["Nb", 0.0914, 0.1614, 0.3698], ["O", 0.7452, 0.9982, 0.4002], ["O", 0.5586, 0.1497, 0.3596], ["O", 0.7574, 0.653, 0.2455], ["O", 0.2622, 0.6295, 0.715], ["O", 0.4523, 0.9457, 0.2726], ["O", 0.9238, 0.2968, 0.6845], ["Zr", 0.1729, 0.6788, 0.3574], ["O", 0.5968, 0.8289, 0.8145], ["O", 0.115, 0.1793, 0.4465], ["O", 0.261, 0.0872, 0.7161], ["Nb", 0.3774, 0.0039, 0.7444], ["O", 0.19, 0.2766, 0.3094], ["O", 0.0222, 0.7289, 0.3334], ["O", 0.0304, 0.6871, 0.7771], ["O", 0.3771, 0.0794, 0.4451], ["Nb", 0.712, 0.0242, 0.4739], ["O", 0.5693, 0.7682, 0.6258], ["O", 0.2486, 0.3859, 0.8813], ["O", 0.4232, 0.246, 0.5398], ["O", 0.7294, 0.1356, 0.7806], ["O", 0.0289, 0.1886, 0.5604], ["O", 0.7359, 0.5983, 0.6957], ["O", 0.6777, 0.275, 0.6539], ["O", 0.266, 0.6708, 0.8258], ["O", 0.0209, 0.4992, 0.3807], ["O", 0.803, 0.7857, 0.3498], ["Nb", 0.9707, 0.3686, 0.4304], ["Nb", 0.1958, 0.6939, 0.6687], ["Zr", 0.6585, 0.2071, 0.5794], ["O", 0.5363, 0.9813, 0.4419], ["H", 0.7233, 0.5573, 0.2414], ["H", 0.8423, 0.6821, 0.2628], ["H", 0.4554, 0.5203, 0.241], ["H", 0.6099, 0.6941, 0.2239], ["H", 0.6583, 0.3942, 0.9118], ["H", 0.8936, 0.5041, 0.8853], ["H", 0.8375, 0.1133, 0.8887], ["H", 0.2798, 0.4738, 0.8964]]}, "definitions": "The barrier for holes is the channel's valence edge less the insulator's, and that for electrons is the insulator's conduction edge less the channel's. By our own rule, the glass's valence edge passes over one filled level for every 20 anions, which in oxides usually puts it 0.2 to 0.7 eV under the highest, and with nitrogen can put it further. Its conduction edge passes over up to as many empty levels that are spread over fewer than ten atoms.", "run_times": ["r²SCAN and HSE06 on the channel in our DFT code, 2 runs (3 to 12 atoms): 24 to 45 s each on 16 vCPUs (AMD EPYC, Intel Xeon).", "melt, quench and vibrations of the glass with PET-MAD, 6 runs (102 atoms): 2,192 to 2,818 s each on 4 vCPUs (AMD EPYC).", "r²SCAN relaxation of the glass in our DFT code, 6 runs (102 atoms): 332 to 921 s each on 16 vCPUs (AMD EPYC, Intel Xeon).", "levels of the glass in our DFT code, once with HSE06 and twice with dielectric-dependent PBE0, 6 runs (102 atoms): 300 to 539 s each on 16 vCPUs (AMD EPYC).", "melt and quench of the film with PET-MAD, 16 runs (131 atoms): 1,866 to 2,802 s each on 4 vCPUs (AMD EPYC).", "relaxation of the sheet on the film with PET-MAD and D3, 16 runs (167 atoms): 266 to 1,051 s each on 4 vCPUs (AMD EPYC).", "r²SCAN+rVV10 relaxation of the stack in our DFT code, 16 runs (167 atoms): 84 to 233 s each on 16 vCPUs (AMD EPYC, Intel Xeon)."]}